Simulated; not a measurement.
{"material": "A free film of polar orthorhombic (Pca2₁) Hf0.5Zr0.5O2 with (111) faces, 8 layers of cations thick, at its crystal's own lattice, with 1 × (OH⁻ added on the polarisation's positive face and H⁺ added on its negative one) in the cell", "series": ["A free film of polar orthorhombic (Pca2₁) Hf0.5Zr0.5O2 with (111) faces, at its crystal's own lattice, with 1 × (OH⁻ added on the polarisation's positive face and H⁺ added on its negative one) in the cell. What changes is the thickness.", "A free film of polar orthorhombic (Pca2₁) Hf0.5Zr0.5O2 with (111) faces, 8 layers of cations thick, at its crystal's own lattice. What changes is what cancels the polarisation's bound charge.", "A free film of a compound in the phase polar orthorhombic (Pca2₁) with (111) faces, 8 layers of cations thick, at its crystal's own lattice, with 1 × (OH⁻ added on the polarisation's positive face and H⁺ added on its negative one) in the cell. What changes is the compound."], "method": "Plane-wave PAW DFT in VASP 6.6.1, with static nuclei and a 600 eV cutoff, on a neutral periodic film of Zr16Hf16O65H2 with 14 Å of vacuum and a dipole correction. It was cut from the crystal's r²SCAN+rVV10 structure (indexed on a cell of 5.248, 5.039 and 5.061 Å at 90.0°, 90.2° and 90.0°), with a face of 7.142 × 7.275 Å at 60.9°. Hf and Zr fill alternate planes, which cross the film. Energies are on a 1×2 k-mesh that is shifted off Γ. Levels are on a 2×2 one with Γ, which can miss a band's edge, and so are HSE06's energies, as differences from r²SCAN+rVV10's. One-shot HSE06 is HSE06's energy and levels on r²SCAN+rVV10's orbitals, without self-consistency. There is no vibrational energy, substrate or electrode. The learned potential PET-MAD, with an electrostatic term of ours, relaxed 792 arrangements of a face on 1 cut of the crystal, with the inside held, and then 48 whole films. It also relaxed 2 starts made from the forms that like films take at another thickness or strain, in a smaller cell or in a like compound, or from its own with Hf and Zr exchanged. With steps from PET-MAD, r²SCAN+rVV10 relaxed 4 structures, and this is the lowest that keeps the phase. The others ended +0.03, +0.09 and +0.20 eV from it. No larger cell was searched, and no other phase unless this film or a like one fell into it. Every atom was free, with no symmetry. The other functionals' values are single points on that structure and on its crystal's. By our own marks, a film keeps its phase if at most a twentieth of its middle layers' bonds break, as few are new, and as vectors they lie within 0.35 Å of the crystal's on average. A bond that moves by over 1.2 Å counts as broken.", "known_errors": ["We have no measured energy for this sort of ending.", "The crystals' ionisation energies in HSE06, one-shot or self-consistent, against 9 from photoemission on oxides and GaN: 7% off on average (our mark is 10%), and 3 are too large in size; the changes between them are 71% off (mark 50%), and 24 of 27 go the right way. This missed our marks.", "A search with twice the effort, from another seed, found a lower form, by over 0.02 J/m², in 3 of 34 films with an ending or moved ions that keep their phase. The largest gain was 0.09 J/m², or 8% of their mean surface energy.", "The records give the forms so found, but a film with no such start may have missed as much.", "With hydrogen on the faces, the levels depend on which of several nearly tied arrangements is lowest. In 33 of our first 94 watered films with several forms, those within 0.1 eV of each other differed by over 0.5 eV in the vacuum's step, and by up to 1.9 eV, or 30% of an ionisation energy.", "In PBEsol, Quantum ESPRESSO's energies for each area differ from VASP's by 1.1% on average, in 82 of our bare films.", "On average over the 306 of our bare Hf0.5Zr0.5O2 films that had both, one-shot HSE06 differs from self-consistent HSE06 by 0.2% in the energy for each area, +0.05 eV (+0.6%) in the ionisation energy and +0.13 eV (+2.4%) in the gap."], "thickness_at_the_crystal's_density_nm": 2.36, "r²SCAN+rVV10_phase": "Of the 137 bonds that its middle has as cut, it has broken 0, and it has made 0 new. As vectors they lie 0.02 Å from the crystal's. The coordination there is 6.8. So it keeps its phase.", "energies": {"about": "The film's energy over that of its crystal and the gases, for the area of its two faces, so it's their mean. The cell takes up 1 H2O, as free molecules at 0 K.", "surface_energy_J_per_m2": {"r²SCAN+rVV10": 1.227, "r²SCAN": 1.014, "PBEsol": 0.966, "LDA": 1.135, "one-shot HSE06": 0.951, "spread_as_percent_of_the_main_value": 22}, "the_compound's_usual_phase": "monoclinic (P2₁/c)", "the_film's_energy_over_that_phase's_crystal_and_the_gases_meV_per_cation": {"r²SCAN+rVV10": 256.0, "r²SCAN": 234.2, "PBEsol": 226.3, "LDA": 244.2, "one-shot HSE06": 234.5}, "its_own_crystal's_part_of_that_meV_per_cation": {"r²SCAN+rVV10": 38.7, "r²SCAN": 54.6, "PBEsol": 55.2, "LDA": 43.3, "one-shot HSE06": 66.1}, "energy_of_the_change_from_the_bare_film_eV": {"for": "each pair of charges", "r²SCAN+rVV10": -2.999, "r²SCAN": -2.75, "PBEsol": -2.678, "LDA": -3.112, "one-shot HSE06": -2.397, "methods_agree_on_the_sign": "yes"}}, "r²SCAN+rVV10_stress": {"about": "The film's stress beyond its crystal's, as the mean of its two faces. It's positive where a face would shrink, and x is along the cell's first axis.", "surface_stress_N_per_m": {"xx": 5.42, "yy": 2.94, "xy": 0.14}}, "r²SCAN+rVV10_polarisation": {"the_crystal's_bound_charge_by_formal_charges": "0.87 e on each face of the cell (31 μC/cm²), positive on the bottom", "opposite_charge_of_the_moved_ions_e": 1, "cations'_mean_shift_against_the_anions_along_x_y_and_the_normal_A": {"in_the_crystal": [0.204, -0.127, -0.16], "in_the_film's_middle": [0.205, -0.13, -0.178]}, "about_that_shift": "The film's is the crystal's, plus the mean change in each middle cation's offset from the centre of the 8 anions that are its nearest in the unstrained crystal.", "that_shift_in_the_middle_along_the_crystal's_as_percent_of_it": 104}, "levels_eV": {"the_top's_vacuum_over_the_bottom's": {"r²SCAN+rVV10": -0.79, "r²SCAN": -0.8, "PBEsol": -0.72, "LDA": -0.71}, "about_the_edges": "Against the vacuum beside each face. The film's own edges are its last filled and first empty levels, wherever in the film they lie. The crystal's edges are those of the bulk, placed by the mean potential at the middle layers' cations, so they leave out surface states and confinement.", "the_film's_own_edges": {"r²SCAN+rVV10": {"top": {"ionisation_energy": 5.78, "electron_affinity": 1.88}, "bottom": {"ionisation_energy": 6.58, "electron_affinity": 2.68}, "gap": 3.9}, "one-shot HSE06": {"top": {"ionisation_energy": 6.55, "electron_affinity": 1.41}, "bottom": {"ionisation_energy": 7.35, "electron_affinity": 2.2}, "gap": 5.14}}, "the_crystal's_edges": {"r²SCAN+rVV10": {"top": {"ionisation_energy": 6.3, "electron_affinity": 1.75}, "bottom": {"ionisation_energy": 7.09, "electron_affinity": 2.54}, "gap": 4.55}, "one-shot HSE06": {"top": {"ionisation_energy": 7.04, "electron_affinity": 1.27}, "bottom": {"ionisation_energy": 7.84, "electron_affinity": 2.06}, "gap": 5.78}}, "change_in_the_crystal's_ionisation_energy_from_the_bare_film_as_the_faces'_mean": {"r²SCAN+rVV10": -0.62, "one-shot HSE06": -0.61, "methods_agree_on_the_sign": "yes"}}, "r²SCAN+rVV10_structure": {"about": "Coordinations are Hoppe's effective ones, with their weighted bond lengths. An anion's charge is Bader's, with its hydrogens'. A face's anions are those down to 1.2 Å under its outer layer of cations.", "space_group_within_0.05_A": "P1", "its_cut_leaves_two_like_faces": false, "the_crystal": {"coordination": 6.8, "bond_A": 2.139, "bader_charge_e": 2.67, "anions": ["4 O on 3 cations at 2.11 Å, -1.33 e", "4 O on 4 cations at 2.18 Å, -1.35 e"]}, "layers_of_cations_from_the_top": {"coordination": [5.9, 6.8, 6.8, 6.8, 6.8, 6.8, 6.7, 6.0], "bond_A": [2.119, 2.139, 2.139, 2.139, 2.139, 2.14, 2.139, 2.141], "bader_charge_e": [2.65, 2.68, 2.67, 2.67, 2.67, 2.67, 2.67, 2.65]}, "spacings_between_them_A": [2.937, 2.951, 2.946, 2.946, 2.945, 2.94, 2.96], "their_changes_from_the_crystal's_percent": [-0.4, 0.1, -0.1, -0.1, -0.1, -0.3, 0.4], "each_face's_anions_and_any_foreign_ones_inside": {"top": ["1 O on 2 cations at 2.00 Å, -1.27 e", "4 O on 3 cations at 2.15 Å, -1.34 e", "2 O on 4 cations at 2.18 Å, -1.33 e", "1 OH on 2 cations at 2.20 Å, -0.71 e"], "bottom": ["1 O on 2 cations at 2.02 Å, -1.28 e", "4 O on 3 cations at 2.18 Å, -1.33 e", "2 O on 4 cations at 2.19 Å, -1.35 e", "1 OH on 2 cations at 2.26 Å, -0.69 e"]}, "cell_A": [[7.142, 0.0, 0.0], [3.541, 6.355, 0.0], [0.0, 0.0, 38.7]], "fractional_positions": {"H": "0.3084 0.2652 0.8190; 0.3844 0.8417 0.1810", "O": "0.2660 0.2191 0.7987; 0.7591 0.9240 0.7894; 0.3314 0.8153 0.7838; 0.8186 0.2872 0.7822; 0.1610 0.5968 0.7709; 0.6943 0.6380 0.7510; 0.1545 0.1351 0.7421; 0.5284 0.2261 0.7406; 0.9518 0.9079 0.7208; 0.4211 0.6058 0.7128; 0.0099 0.4963 0.7100; 0.4983 0.9451 0.7067; 0.8219 0.2929 0.6932; 0.3539 0.3144 0.6746; 0.8170 0.8136 0.6667; 0.1981 0.9041 0.6639; 0.6061 0.5913 0.6442; 0.0746 0.2963 0.6372; 0.6706 0.1787 0.6344; 0.1578 0.6292 0.6302; 0.4812 0.9756 0.6171; 0.0148 0.9961 0.5985; 0.4752 0.4934 0.5901; 0.8533 0.5911 0.5878; 0.2637 0.2728 0.5682; 0.7329 0.9814 0.5612; 0.3313 0.8606 0.5582; 0.8178 0.3122 0.5541; 0.1404 0.6589 0.5410; 0.6742 0.6798 0.5223; 0.1349 0.1759 0.5140; 0.5121 0.2740 0.5116; 0.9221 0.9559 0.4922; 0.3922 0.6644 0.4850; 0.9910 0.5432 0.4821; 0.4770 0.9954 0.4779; 0.7996 0.3418 0.4650; 0.3335 0.3629 0.4461; 0.7945 0.8586 0.4379; 0.1703 0.9574 0.4355; 0.5817 0.6387 0.4161; 0.0507 0.3486 0.4088; 0.6506 0.2259 0.4060; 0.1360 0.6782 0.4018; 0.4582 0.0256 0.3893; 0.9928 0.0463 0.3701; 0.4541 0.5406 0.3619; 0.8251 0.6425 0.3590; 0.2413 0.3209 0.3397; 0.7070 0.0345 0.3332; 0.3137 0.9089 0.3304; 0.7962 0.3615 0.3254; 0.1143 0.7093 0.3157; 0.6531 0.7286 0.2924; 0.1110 0.2252 0.2854; 0.4873 0.3254 0.2822; 0.8875 0.0072 0.2655; 0.3400 0.7388 0.2612; 0.9798 0.5896 0.2532; 0.4478 0.0483 0.2496; 0.7595 0.4091 0.2330; 0.3148 0.3995 0.2136; 0.7736 0.8999 0.2095; 0.0780 0.0550 0.2084; 0.4424 0.7239 0.1966", "Hf": "0.0056 0.9509 0.7697; 0.0088 0.4233 0.7637; 0.6875 0.6281 0.6925; 0.6712 0.1168 0.6911; 0.3477 0.3073 0.6168; 0.3353 0.7956 0.6136; 0.0069 0.9908 0.5406; 0.9944 0.4789 0.5378; 0.6665 0.6736 0.4645; 0.6538 0.1617 0.4616; 0.3260 0.3562 0.3884; 0.3133 0.8447 0.3856; 0.9865 0.0370 0.3125; 0.9716 0.5307 0.3091; 0.6429 0.7318 0.2361; 0.6338 0.2034 0.2332", "Zr": "0.4982 0.9696 0.7640; 0.4945 0.4994 0.7628; 0.1670 0.1649 0.6880; 0.1538 0.6575 0.6850; 0.8235 0.8519 0.6118; 0.8141 0.3395 0.6093; 0.4841 0.5338 0.5355; 0.4733 0.0233 0.5330; 0.1432 0.2171 0.4594; 0.1325 0.7060 0.4570; 0.8033 0.8991 0.3834; 0.7917 0.3888 0.3807; 0.4597 0.5827 0.3076; 0.4520 0.0724 0.3050; 0.1225 0.2724 0.2330; 0.1232 0.7710 0.2259"}}, "run_times": ["a crystal's r²SCAN+rVV10 relaxation in VASP, with steps from PET-MAD, 2 runs (12 atoms): 255 to 281 s each on 16 vCPUs (AMD EPYC, Intel Xeon).", "a search of the faces with the learned potential PET-MAD, 5 runs (96 to 99 atoms): 267 to 756 s each on 16 vCPUs (AMD EPYC, Intel Xeon).", "a film's r²SCAN+rVV10 relaxation in VASP, with steps from PET-MAD, 12 runs (96 to 99 atoms): 574 to 3,598 s each on 32 vCPUs (AMD EPYC, Intel Xeon).", "relaxations with the learned potential PET-MAD, 3 runs (96 to 99 atoms): 51 to 73 s each on 8 vCPUs (Intel Xeon).", "a film's single points in VASP, in r²SCAN+rVV10, r²SCAN, PBEsol and the LDA, with Bader's charges by critic2, 2 runs (96 to 99 atoms): 2,252 to 2,905 s each on 32 vCPUs (AMD EPYC).", "a film's one-shot HSE06 single point in VASP, after one in r²SCAN+rVV10, 2 runs (96 to 99 atoms): 3,405 to 5,059 s each on 32 vCPUs (AMD EPYC, Intel Xeon).", "a crystal's single points in VASP, in r²SCAN+rVV10, r²SCAN, PBEsol and the LDA, with Bader's charges by critic2 (12 atoms): 248 s on 8 vCPUs (AMD EPYC).", "a crystal's one-shot HSE06 single point in VASP, after one in r²SCAN+rVV10, 3 runs (12 atoms): 174 to 248 s each on 8 vCPUs (AMD EPYC).", "a crystal's single points in VASP, in r²SCAN+rVV10, r²SCAN, PBEsol and the LDA, with Bader's charges by critic2, 2 runs (12 atoms): 169 to 322 s each on 16 vCPUs (AMD EPYC).", "a molecule's r²SCAN+rVV10 relaxation in VASP, and its single points in the other functionals (3 atoms): 457 s on 16 vCPUs (AMD EPYC)."]}